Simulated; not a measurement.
{"property": "core-level binding energies and their shifts (XPS)", "surface": "α-cristobalite SiO₂(101) with 4.9 single silanols per nm²", "species": "What this step leaves on the surface.", "step": "First ligand exchange, on α-cristobalite SiO₂(101) with 4.9 single silanols per nm²: GaEt₃ binds at O–H and loses Et as C₂H₆", "equation": "O–H* + GaEt₃ → O–GaEt₂* + C₂H₆", "notation": "A star marks what is bound to the surface. Et is ethyl.", "molecules": ["GaEt₃, triethylgallium (TEGa)", "C₂H₆, ethane"], "structure_from": "r²SCAN+rVV10 in our DFT code relaxed it, after a search with a learned potential. In that functional the step's energy is -1.94 eV, where a negative one is downhill. That doesn't show that the step occurs, and the product may have lower forms.", "series": ["Core levels after a step on several surfaces: GaEt₃ binds at X–H and loses Et as C₂H₆, changing the surface", "Core levels after a step on α-cristobalite SiO₂(101) with 4.9 single silanols per nm²: MEt₃ binds at O–H and loses Et as C₂H₆, changing the central atom M", "Core levels after a step on α-cristobalite SiO₂(101) with 4.9 single silanols per nm²: GaL₃ binds at O–H and loses L as HL, changing the ligand L"], "slab": "The slab was cut from the bulk crystal, with two sheets of tetrahedra. Its lowest layers are held at the bulk's places, and their cut bonds are capped with H. Its top was annealed with the learned potential PET-MAD-S 1.6, and r²SCAN+rVV10 then chose among several forms. Here its cell has 64 O, 32 Si, 25 H, Ga and 4 C in all, on 1.63 nm², which makes 0.61 of the added species per nm².", "definition": "A binding energy is the energy that takes one electron out of that atom's core shell, with the other electrons relaxed and the nuclei held, as in the main line of an X-ray photoelectron spectrum (XPS). It counts from the clean face's vacuum level, with the substrate's own lines held where they are on the clean face, as spectra are aligned in practice. A measured spectrum counts from the sample's Fermi level, and so lies several eV lower, so it's the distances between the lines here, the substrate's included, that compare with one. A shift is this line less the other, so that a positive one is a higher binding energy. Its initial-state part is the change in the depth of the shell's Kohn–Sham level without a hole, and its final-state part is the rest, which is negative where the hole is better screened. Satellites, multiplets and vibrations are left out.", "method": "Plane-wave PAW DFT in VASP 6.6.1, in r²SCAN, HSE06 and PBEsol, all on that one structure, with a cutoff of 450 eV, real-space projectors, Gaussian smearing of 0.05 eV, the Γ point, and the Coulomb kernel cut off across the vacuum. The PAW files are O, Si_GW, H, Ga_d and C. Each energy is the difference of two self-consistent total energies, with and without the hole (ΔSCF). The hole is spherical and has no spin, and the rest of the core is frozen. The runs have no spin. The electron leaves the slab. Our own classical correction turns the thin slab, with a hole in every cell, into a thick solid with one hole. It treats the hole as a charge in a layered dielectric (after Komsa and Pasquarello, Phys. Rev. Lett. 110, 095505, 2013), whose permittivity is the slab's own answer to a field in r²SCAN. With a hole the bands' fillings are held, with few or no empty bands, so VASP's warnings of too few bands and of their order are expected. The energy is minimised until a step gains under 3 meV, or for at most 16 steps (twice, if those still gain over 30), in PBEsol from the ground state's orbitals, and then in each other functional from the last one's. That aims at the state which grows out of the ground state, though where the hole pulls an empty level down, electrons can drift into it. Charges are Bader's, from critic2, and count the hole's own. They're only a rough guide to a shift, since a hole makes its atom's basin swell, and the border between two atoms of one element moves easily. So a species' gain of Bader electrons overstates what the hole draws from the slab, most of all where its atom is bonded to the surface. A bond here is a distance within about 0.4 Å of the sum of two covalent radii.", "scale": "The calculation gives only differences, so each functional is made to match one measured line of each element, which no shift depends on: Ga 2p3/2 at 1116.4 eV from the Fermi level in gallium (as given by the X-Ray Data Booklet), with HSE06 made to match r²SCAN on GaMe3 gas instead; C 1s at 290.84 eV in CH4 gas (as given by Wang and Chong, 2025); O 1s at 539.9 eV in H2O gas (as given by Ozaki et al., 2016); Si 2p3/2 at 107.1 eV in SiH4 gas (our estimate from the 107.3 eV that Ozaki et al., 2016 give for Si 2p, which we take for the doublet's centre). ", "known_errors": "Our lab check was on OH, water and small molecules on oxides, half of them on TiO₂. r²SCAN missed 14 measured shifts between two lines of one element in one sample by 0.30 eV on average, or 11% of their mean size (HSE06 by 0.31 eV and PBEsol by 0.29 eV), and by 1.1 at most, and had the right sign in 14 of the 14 of 0.2 eV or more. It missed 4 distances between lines of unlike elements by 0.34 eV on average, or 0.16% (HSE06 by 0.26 eV and PBEsol by 0.53 eV), and by 0.5 at most. That met our own marks. It had no case like this one, with such a species on this sort of substrate, so these values' errors may be larger. The scale of Ga is set in a metallic crystal, and carries over to other materials less well. On such scales r²SCAN's binding energies of gases were off from measurements by -0.1 to +0.1 eV for Sn, -1.2 to -0.3 eV for Ti, -1.1 to -0.3 eV for Cr, +0.3 to +0.4 eV for Fe and +0.2 to +0.9 eV for Co (at most 0.3%), and no other element was tested. A distance between such a line and another element's has that error too, and shifts between like compounds should be surer. On the molecules by which we chose the PAW files, r²SCAN's shifts differed on average from those of all-electron PySCF, whose whole core relaxes, by 0.04 eV for Ga (2%; 4 molecules; 0.29 eV in the final-state part alone), 0.05 eV for C (1%; 10 molecules; 0.03 eV in the final-state part alone), 0.03 eV for O (2%; 8 molecules; 0.05 eV in the final-state part alone) and 0.18 eV for Si (7%; 6 molecules; 0.11 eV in the final-state part alone). In tests on a few insulators and semiconductors, a line moved by 0.03 eV on average and 0.16 at most with the holes twice as far apart, at the same coverage (21 holes, in PBEsol); by 0.03 eV on average and 0.10 at most with a thicker slab (9 holes, in PBEsol); by 0.01 eV on average and 0.08 at most with a finer k-mesh (15 holes, in PBEsol); by 0.03 eV on average and 0.13 at most with a cutoff of 600 eV and exact projectors (9 holes, in r²SCAN). Between our thin slabs of one compound, the distance of the substrate's own lines from each other varies by up to about 0.4 eV (0.7 in SrTiO₃). No shift of a surface species from a free molecule was checked against measurements, and such a one also has the error of the face's vacuum level. The lines are for this coverage, and include the field of the species in the other cells. In three PBEsol tests outside metals, a quarter of the coverage moved a line by 0.14 to 0.37 eV, or 14 to 27% of the species' change to the vacuum level. A line also depends on its structure: bonds 0.02 Å shorter moved one molecule's Hf 4f by 0.22 eV.", "substrate": {"about": "Its own lines are of a hole on one atom near the clean slab's middle, which is only 4 Å under its outermost atoms, moved by their initial-state shifts to the mean of that element's atoms there.", "binding_energy_eV": {"Si 2p3/2": {"r²SCAN": 108.64, "HSE06": 108.69, "PBEsol": 108.4}, "O 1s": {"r²SCAN": 537.97, "HSE06": 537.95, "PBEsol": 537.94}}, "electronic_permittivity_in_the_slab's_middle_in_r²SCAN": 2.2, "change_of_the_vacuum_level_from_the_clean_face's_in_r²SCAN_eV": -0.12}, "lines": [{"line": "Ga 2p3/2", "atom": "Ga1", "which_is": "Ga in C4H10Ga, bonded to 2 C, and to 2 O of the surface", "atoms_like_it_with_itself": 1, "bond_lengths_ang": {"C": [1.96, 1.96], "surface O": [1.89, 2.25]}, "height_over_the_clean_face's_outermost_heavy_atom_ang": 1.0, "binding_energy_eV": {"r²SCAN": 1122.73, "HSE06": 1122.78, "PBEsol": 1122.57}, "shifts": [{"from": "free GaEt3's Ga bonded to 3 C", "eV": {"r²SCAN": -0.03, "HSE06": 0.01, "PBEsol": -0.09}, "initial-state_part_in_r²SCAN_eV": 0.38, "final-state_part_in_r²SCAN_eV": -0.41}], "in_r²SCAN": {"bader_charge_without_and_with_the_hole_e": [1.44, 1.73], "species'_gain_of_bader_electrons_with_the_hole": 0.2, "correction_for_the_hole's_images_already_included_eV": 2.17}}, {"line": "C 1s", "atom": "C2", "which_is": "C in C4H10Ga, bonded to 2 H, C and Ga", "atoms_like_it_with_itself": 2, "bond_lengths_ang": {"H": [1.09, 1.09], "C": [1.53], "Ga": [1.96]}, "height_over_the_clean_face's_outermost_heavy_atom_ang": 1.6, "binding_energy_eV": {"r²SCAN": 289.12, "HSE06": 289.16, "PBEsol": 289.22}, "shifts": [{"from": "free GaEt3's C bonded to 2 H, C and Ga", "eV": {"r²SCAN": -0.36, "HSE06": -0.36, "PBEsol": -0.39}, "initial-state_part_in_r²SCAN_eV": 0.24, "final-state_part_in_r²SCAN_eV": -0.6}], "in_r²SCAN": {"bader_charge_without_and_with_the_hole_e": [-0.28, -1.15], "species'_gain_of_bader_electrons_with_the_hole": 0.11, "range_of_the_like_atoms'_initial-state_shifts_from_this_one_eV": [0.0, 0.11], "correction_for_the_hole's_images_already_included_eV": 2.22}}, {"line": "C 1s", "atom": "C3", "which_is": "C in C4H10Ga, bonded to 3 H and C", "atoms_like_it_with_itself": 2, "bond_lengths_ang": {"H": [1.09, 1.09, 1.09], "C": [1.53]}, "height_over_the_clean_face's_outermost_heavy_atom_ang": 1.5, "binding_energy_eV": {"r²SCAN": 289.85, "HSE06": 289.86, "PBEsol": 289.84}, "shifts": [{"from": "free GaEt3's C bonded to 3 H and C", "eV": {"r²SCAN": -0.47, "HSE06": -0.47, "PBEsol": -0.51}, "initial-state_part_in_r²SCAN_eV": 0.2, "final-state_part_in_r²SCAN_eV": -0.67}], "in_r²SCAN": {"bader_charge_without_and_with_the_hole_e": [0.03, -1.07], "species'_gain_of_bader_electrons_with_the_hole": 0.07, "correction_for_the_hole's_images_already_included_eV": 2.22}}, {"line": "O 1s", "atom": "O4", "which_is": "surface O bonded to H and Si, and to Ga of the species", "atoms_like_it_with_itself": 1, "bond_lengths_ang": {"H": [0.97], "Si": [1.66], "species Ga": [2.25]}, "hydrogen_bonds": ["donated to O, 2.23 Å from the H"], "height_over_the_clean_face's_outermost_heavy_atom_ang": -0.1, "binding_energy_eV": {"r²SCAN": 539.07, "HSE06": 539.07, "PBEsol": 538.97}, "shifts": [{"from": "the substrate's own line", "eV": {"r²SCAN": 1.09, "HSE06": 1.12, "PBEsol": 1.03}, "initial-state_part_in_r²SCAN_eV": 0.99, "final-state_part_in_r²SCAN_eV": 0.1}], "in_r²SCAN": {"bader_charge_without_and_with_the_hole_e": [-1.47, -0.89], "correction_for_the_hole's_images_already_included_eV": 2.05}}, {"line": "O 1s", "atom": "O5", "which_is": "surface O bonded to Si, and to Ga of the species", "atoms_like_it_with_itself": 1, "bond_lengths_ang": {"Si": [1.6], "species Ga": [1.89]}, "hydrogen_bonds": ["accepted from O, 2.13 Å from the H"], "height_over_the_clean_face's_outermost_heavy_atom_ang": -0.4, "binding_energy_eV": {"r²SCAN": 536.37, "HSE06": 536.33, "PBEsol": 536.43}, "shifts": [{"from": "the substrate's own line", "eV": {"r²SCAN": -1.6, "HSE06": -1.62, "PBEsol": -1.51}, "initial-state_part_in_r²SCAN_eV": -1.02, "final-state_part_in_r²SCAN_eV": -0.58}], "in_r²SCAN": {"bader_charge_without_and_with_the_hole_e": [-1.51, -0.86], "correction_for_the_hole's_images_already_included_eV": 2.04}}], "agreement_of_the_functionals": {"shifts_whose_sign_they_agree_on": 4, "shifts_whose_sign_they_disagree_on": 0, "other_shifts_within_0.1_eV_of_zero_in_one_or_more": 1, "their_mean_span": "0.07 eV, or 10% of the shifts' mean size"}, "clean_face's_top_atoms'_binding_energies_in_r²SCAN_eV": ["O bonded to H and Si, 0.3 Å deep: 538.52", "O bonded to 2 Si, 1.3 Å deep: 538.13", "O bonded to 2 Si, 1.9 Å deep: 538.04", "O bonded to 2 Si, 2.9 Å deep: 537.98"], "structure": {"about": "In Å, with z along the outward normal. The atoms with lines are numbered, and the rest of the species and the slab's nearest atoms follow.", "cell_ang": [[12.857, 0.0, 0.0], [-2.052, 12.692, 0.0], [0.0, 0.0, 22.0]], "atoms": ["Ga1 0.00 0.00 0.00", "C2 -0.04 -1.89 0.52", "C3 1.21 2.68 0.50", "O4 1.96 0.06 -1.11", "O5 -1.21 0.24 -1.43", "C -1.48 -2.38 0.72", "H -2.07 -2.27 -0.19", "H -1.51 -3.43 1.00", "H -1.99 -1.82 1.51", "H 0.55 -2.03 1.43", "H 0.45 -2.49 -0.26", "C 0.20 1.66 1.02", "H 1.26 3.56 1.14", "H 2.22 2.26 0.46", "H 0.96 3.03 -0.50", "H -0.79 2.12 1.11", "H 0.47 1.36 2.04", "H 2.26 -0.87 -1.11", "Si -1.48 -0.58 -2.78", "Si 2.30 0.90 -2.50", "H -1.53 2.32 -1.10", "O 2.57 -3.06 -1.40", "O -0.97 0.37 -4.02", "O 2.54 -0.22 -3.64", "O 0.99 1.78 -2.82", "O -1.77 3.26 -1.11", "O -0.66 -1.99 -2.85", "O -3.01 -1.03 -3.04", "O 3.58 1.88 -2.36", "O -0.16 5.08 -2.35", "O -1.82 -4.36 -2.35", "Si -0.17 1.77 -3.96", "H 3.48 -3.12 -1.07", "O 0.71 -4.14 -2.99", "Si -1.42 4.07 -2.47", "Si -0.77 -3.54 -3.27", "Si 2.27 -3.82 -2.82", "O -1.17 3.00 -3.66", "O 4.72 -1.37 -2.81", "Si 3.59 -1.41 -3.95"]}, "run_times": ["the ground state of a slab in VASP, in PBEsol and then r²SCAN and then HSE06, with its answer to a field (126 atoms): 1,622 s on 16 vCPUs (Intel Xeon).", "a core hole of a slab in VASP, in PBEsol and then r²SCAN and then HSE06, 5 runs (126 atoms): 485 to 1,653 s each on 16 vCPUs (AMD EPYC, Intel Xeon)."]}